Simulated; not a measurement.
{"film": "amorphous In–Ga–Zn oxide (In:Ga:Zn = 5:1:6)", "defect": "one added H", "method": "Plane-wave PAW DFT in VASP 6.6.1, with the potentials In_d, Ga_d_GW, Zn, O and H, at 450 eV, in a periodic amorphous cell of about 72 metal atoms, made self-consistent at the one k-point (¼, ¼, ¼). Each run begins with a rough one in PBEsol, which in a charged cell gives a BRMIX warning, as it starts from neutral atoms. Every run is a single point at a structure that r²SCAN relaxed in our DFT code, in a cell that a learned potential had quenched. A defect's structure is a minimum from a search about one site. It needn't be the lowest there, nor its charge the stable one. The cell has one defect for about 100 O, and a uniform background cancels any charge. Its O are matched to the perfect film's by the least movement, which also names any vacant site, and a distance from the defect is from the nearest of that site and its H. r²SCAN and LAK are meta-GGAs, and HSE06 is a screened hybrid. A quadrupole coupling, as NMR sees it, is C_Q = eQV_zz/h, where V_zz is the largest principal value in size of the electric field gradient at the nucleus, with the atoms at rest and no spin. η is that tensor's asymmetry, from 0 to 1, and near 1 the sign of C_Q means little. Q is 2.85783 for ²H, −25.58 for ¹⁷O, 772 for ¹¹⁵In, 107 for ⁷¹Ga and 122 for ⁶⁷Zn, in mb (Pyykkö, Mol. Phys. 116, 1328, 2018), the last good to 8%. The cores are frozen, so their polarisation is left out. The atoms described are any H, any hydroxyl's O, the nearest metal to any H on metal and, where electrons are trapped, the nearby metal or pair of metals whose spheres gain most s electrons in r²SCAN. Beside an H, those must also match the metals that hold the electrons in our DFT code. If that leaves no O or no metal, the most changed one is added, which is that within 4 Å whose 1s level the defect moves most, up or down. In, Ga and Zn count as bonded to O within 2.65, 2.35 and 2.5 Å, and to H within 2.45, 2.2 and 2.25, and H to O within 1.3.", "film's_making": "The film is modelled by 7 cubic, periodic and stoichiometric cells of 162 atoms, with no surface and no hydrogen of their own. A learned potential cooled each from a melt, at 10 K/ps from 1,900 to 700 K, at no pressure. 1 more of this film's cells was dropped for beginning to crystallise. r²SCAN relaxed the cells to zero pressure, though a cube keeps a shear stress of about 1 GPa, and aged them: it put a vacancy (neutral, and +2) or a proton at each O, or a hydride beside each metal atom, relaxed, undid that and relaxed again, and kept any form that was over 0.04 eV lower with no O–O or metal–metal bond. A wider search can still find lower ones. A sputtered or ALD film isn't made so, and its structure may differ.", "known_errors": "Against PySCF's r²SCAN with all electrons in 11 small molecules, the gradients at In, Ga and Zn were on average 10 to 12% too small with the usual potentials, and 2 to 4% with semicore ones, which free the next s and p shells. With either they were about 4% too small at O, and 3% too large at H. In four cells of amorphous InGaZnO₄, semicore potentials raised In's by 10%, Ga's by 9% and Zn's by 4%. No value here is corrected for that. In five defects' cells with the usual potentials, a cutoff of 600 eV or four k-points moved an element's in r²SCAN by under 1% on average. No larger cell was tried, and no second code has repeated a film.", "lab_check": "Against seven measured couplings of Zn, Ga and O in crystalline oxides and hydroxides, r²SCAN's median miss was 20%, which misses our bar of 15%, LAK's 20% and HSE06's 18%. r²SCAN's were 20 to 26% too small at three Ga, 43% at the one Zn, and up to 17% too large at three O. With semicore potentials, which we tried afterwards, its median miss was 18%. We found none at In or H, or in a film.", "series": "Quadrupole couplings: added H atoms in amorphous In–Ga–Zn oxide (In:Ga:Zn = 5:1:6)", "cell": {"name": "cell 5, site 123", "atoms_with_no_defect": "In30 Ga6 Zn36 O90", "side_Å": 12.78, "film's_density_g/cm³": 6.14}, "charge": "−1", "hydrogen_is": "H on metal", "atoms_within_4_Å_of_the_defect_or_described_below,_by_their_numbers_in_this_cell,_xyz_in_Å": "H 162: 0.00 0.00 0.00; Zn 69: 0.52 1.51 0.37; In 21: 1.58 -0.93 -0.84; O 108: 1.26 -2.24 0.85; O 123: 0.26 -1.07 -2.54; O 119: 1.40 1.98 -1.35; O 92: 2.82 0.23 0.33; O 85: -1.77 -2.17 -0.54; O 121: -1.01 2.89 0.35; O 126: -1.34 -1.66 2.37; In 6: 0.20 1.27 -3.00; O 160: 1.14 2.23 2.10; In 12: -2.02 -1.20 -2.29; Zn 71: 0.78 -1.65 2.85; In 13: -0.45 -3.42 0.46; In 15: -2.86 1.96 0.61; O 150: -1.81 0.73 -2.95; O 120: -3.56 0.06 0.23; In 20: -3.15 -1.92 1.01; O 90: -2.09 1.65 2.79; Zn 41: -1.71 -0.17 3.49; O 75: 0.31 0.05 3.90", "about_this_form": ["This form came from a search for H on metal, which usually isn't the lowest at this charge: in r²SCAN a hydroxyl beside a metal–metal bond is often lower."], "nuclei": [{"nucleus": "²H of atom 162", "is": "an H on metal", "neighbours_(and_how_many_O_each_metal_has)": "Zn at 1.64 Å (3 O), In at 2.02 Å (4 O); nearest O at 2.71 and 2.77 Å", "C_Q_MHz": {"r²SCAN": 0.045, "LAK": 0.046, "HSE06": 0.046}, "η": {"r²SCAN": 0.6, "LAK": 0.61, "HSE06": 0.6}}, {"nucleus": "¹⁷O of atom 123", "is": "the most changed O within 4 Å", "neighbours_(and_how_many_O_each_metal_has)": "Ga at 1.89 Å (4 O), In at 2.16 Å (4 O), In at 2.30 Å (5 O), In at 2.39 Å (5 O)", "from_the_defect_Å": 2.77, "in_the_perfect_film": "Ga at 1.83 Å (4 O), In at 2.17 Å (5 O), In at 2.20 Å (5 O), In at 2.65 Å (5 O)", "moved_from_there_Å": 0.42, "in_the_perfect_film_in_r²SCAN": {"C_Q_MHz": 3.5, "η": 0.85}, "C_Q_MHz": {"r²SCAN": -3.71, "LAK": -3.54, "HSE06": -3.84}, "η": {"r²SCAN": 0.78, "LAK": 0.77, "HSE06": 0.78}}, {"nucleus": "⁶⁷Zn of atom 69", "is": "the nearest metal to an H on metal", "neighbours": "O at 1.97, 1.99 and 2.05 Å; H at 1.64 Å; nearest metal Zn at 2.83 Å", "from_the_defect_Å": 1.64, "in_the_perfect_film": "O at 1.82, 1.87 and 2.06 Å; nearest metal Zn at 2.83 Å", "moved_from_there_Å": 0.16, "in_the_perfect_film_in_r²SCAN": {"C_Q_MHz": 51.5, "η": 0.91}, "C_Q_MHz": {"r²SCAN": -15.8, "LAK": -16.2, "HSE06": -16.6}, "η": {"r²SCAN": 0.85, "LAK": 0.85, "HSE06": 0.84}}], "other_atoms_within_4_Å": {"columns": "the atom (and its neighbours), its distance from the defect in Å, C_Q in MHz in the perfect film in r²SCAN, the same here in r²SCAN, LAK and HSE06, and η here in r²SCAN", "rows": ["In 21 (4 O and 1 H, was 5 O) 2.02 207 279 276 293 0.21", "O 108 (In3Zn) 2.71 2.18 2.17 2.07 2.26 0.89", "O 119 (In2Zn) 2.77 4.00 -4.49 -4.30 -4.76 0.52", "O 92 (In2Zn) 2.85 2.73 -2.90 -2.65 -3.17 0.95", "O 85 (In3) 2.86 5.19 5.34 4.87 5.65 0.43", "O 121 (InZn3) 3.08 -2.89 -2.61 -2.42 -2.81 0.99", "O 126 (InZn3) 3.19 -2.05 -1.83 -1.78 1.90 0.98", "In 6 (5 O) 3.27 292 -204 -202 -216 0.11", "O 160 (InZn3) 3.27 2.54 2.15 2.01 2.27 0.42", "In 12 (5 O) 3.28 212 -236 -234 -248 0.97", "Zn 71 (5 O) 3.38 6.9 -4.7 -4.8 -4.9 0.61", "In 13 (5 O) 3.47 284 248 246 260 0.53", "In 15 (5 O) 3.52 -232 236 235 249 0.81", "O 150 (In3) 3.53 4.76 5.24 4.66 5.62 0.20", "O 120 (In3) 3.56 5.62 4.85 4.44 5.17 0.46", "In 20 (6 O) 3.82 187 174 172 185 0.34", "O 90 (In2Zn2) 3.85 -2.50 -2.47 -2.32 -2.67 0.45", "Zn 41 (4 O) 3.89 21.5 21.3 21.5 -21.9 0.98", "O 75 (In2Zn2) 3.91 4.95 5.02 4.58 5.31 0.31"]}, "run_times": ["r²SCAN ground state, with core levels and field gradients, in VASP, 2 runs (162 to 163 atoms): 504 to 549 s each on 16 vCPUs (AMD EPYC, Intel Xeon).", "LAK ground state, with core levels and field gradients, in VASP (163 atoms): 818 s on 16 vCPUs (AMD EPYC).", "HSE06 ground state, with core levels and field gradients, in VASP (163 atoms): 3,387 s on 16 vCPUs (AMD EPYC)."]}